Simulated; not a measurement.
{"material": "Hf0.5Zr0.5O2 with Ca on 3.12% of the cation sites and compensating vacancies on 1.56% of the O sites, as a (111) film at +2% biaxial strain", "wanted": "its permittivity, stiffness and piezoelectric constants", "series": ["Hf0.5Zr0.5O2 with 1 X on cation sites and 1 anion vacancy, in a cell of 32 formula units, as a (111) film at +2% strain: the element X changes", "Hf0.5Zr0.5O2 with 1 Ca on cation sites and 1 anion vacancy, in a cell of 32 formula units, as a (111) film: the strain changes", "Fluorite oxides with 1 Ca on cation sites and 1 anion vacancy, in a cell of 32 formula units, as a (111) film at +2% strain: the host changes", "Hf0.5Zr0.5O2 with n Ca on cation sites and n anion vacancies, in a cell of 32 formula units, as a (111) film at +2% strain: the number n changes"], "method": "Plane-wave PAW DFT in our DFT code, at 0 K, in a neutral periodic cell of 32 formula units, Zr16Hf15CaO63, with a smooth cutoff centred at 570 eV (510 in HSE06). Structures were searched with the learned potential PET-MAD, and relaxed on the forces of r²SCAN+rVV10. The cations are in one fixed quasi-random arrangement. Vacancies and guest anions are on the lowest sites that a search of each stress-free phase found. The search for the tetragonal phase leans against forms in which Hf and Zr lose their eighth bond, so such a form can lie lower. The film is a bulk cell with no surfaces, whose plane is held at this strain from the same composition's stress-free polar phase (positive is tensile). It can stretch and shear out of that plane. The other phases are clamped to that plane, each in the lowest of the orientations that fit it best. One that wasn't found may last in an orientation that fits less well. Values in r²SCAN, PBEsol and LDA are each relaxed again in that functional, on its own lattice. Gaps are between the last filled and the first empty level on four k-points that include Γ, after a search for lower electronic states, and HSE06's are on the r²SCAN+rVV10 structures. Optical permittivities and Born charges are by perturbation theory, on k-points that our DFT code refines. The ions' harmonic response, the stiffness and the Berry phases are by finite differences on the k-point (¼, ¼, ¼).", "definitions": "Permittivities are relative and at fixed strain, stiffnesses are at fixed field, and piezoelectric constants are the proper ones. All are those of one domain, with no part from moving walls, hopping defects or a change of phase. Axes 1, 2 and 3 are x, y and z, which lie along or near each cell's a, b and c. In the polar phase a is the long axis, and c points along the polarisation as counted from the fluorite structure. The tetragonal phase has a cell like the fluorite's, and its fourfold axis is that of its largest shift, which is usually a. d33f is along the normal of the film, with the plane across it clamped. A mean is a third of the trace. Stiffnesses are the slopes of the stress in the strained state, and C13 is that of σ3. The effective polar frequency is that at which one vibration with all the Born charges' strength would give the ions' part of the permittivity. The shifts are means along axis 3, for a field or a strain along it, and linearity is tested only there. Coordinations are Hoppe's effective ones.", "known_errors": ["Mean errors of r²SCAN+rVV10 against measurements at room temperature, with marks that were set beforehand: monoclinic and polar fluorites' static permittivity, 17% on 4 values (mark 25%); bulk yttria-stabilised zirconia's static permittivity, 21% on 4 values (mark 20%) and 44% on 1 change with doping, which misses; doped tetragonal and cubic films' static permittivity, 41% on 6 values (mark 25%), which misses; yttria-stabilised zirconia's optical permittivity, 9% on 1 value (mark 10%).", "For HfO2 and its alloys alone, the sizes were off by these amounts: static permittivity −31 to +145% (8 values).", "For ZrO2 and its alloys alone, the sizes were off by these amounts: static permittivity −11 to +27% (6 values); optical permittivity +9% (1 value).", "Laboratories differ by up to about half on these permittivities. Stiffnesses, piezoelectric constants, strained films and uncompensated vacancies weren't checked against measurements.", "Against denser k-meshes, in one or two doped cells, the semilocal permittivities, stiffnesses and e33 moved by 0.2% at most, and the shears' e by under 2%, but the one k-point splits tetragonal HfO2's two equal principal values by up to 6%.", "In 16 polar cells VASP, along our DFT code's patterns of shifts, differed on average by 2.9% in the ions' part of ε33, 3.7% in e33 and 0.6% in C33.", "In 3 doped hafnias, the standard deviation between two or three quasi-random arrangements was 0 to 2% in the monoclinic phase's mean static permittivity, 1 to 5% in the polar one's, 18 to 39% in the tetragonal one's and 7 to 43% in e33.", "In 5 doped zirconias, the standard deviation between two or three quasi-random arrangements was 0 to 1% in the monoclinic phase's mean static permittivity, 1 to 10% in the polar one's, 2 to 7% in the tetragonal one's and 3 to 32% in e33."], "doubts": ["Some of these results are doubtful; see the notes after them."], "phases": {"polar orthorhombic (Pca2₁)": {"mean_static_permittivity": {"r²SCAN+rVV10": 25.8, "r²SCAN": 26.7, "PBEsol": 27.1, "LDA": 25.9}, "static_permittivity_normal_to_the_film": {"r²SCAN+rVV10": 25.0, "r²SCAN": 25.5, "PBEsol": 26.1, "LDA": 26.3}, "static_permittivity_11_22_33": {"r²SCAN+rVV10": [21.4, 27.2, 28.6], "r²SCAN": [21.8, 28.5, 29.6], "PBEsol": [22.8, 29.3, 29.4], "LDA": [21.9, 27.6, 28.4]}, "mean_optical_permittivity": {"r²SCAN+rVV10": 4.83, "r²SCAN": 4.8, "PBEsol": 5.25, "LDA": 5.26}, "e33_C_per_m2": {"r²SCAN+rVV10": -1.2, "r²SCAN": -1.18, "PBEsol": -1.14, "LDA": -1.14}, "e31_C_per_m2": {"r²SCAN+rVV10": -1.81, "r²SCAN": -2.39, "PBEsol": -1.79, "LDA": -0.83}, "e32_C_per_m2": {"r²SCAN+rVV10": -1.75, "r²SCAN": -1.81, "PBEsol": -1.65, "LDA": -1.54}, "e15_C_per_m2": {"r²SCAN+rVV10": -0.29, "r²SCAN": -0.41, "PBEsol": -0.31, "LDA": -0.09}, "e24_C_per_m2": {"r²SCAN+rVV10": 0.72, "r²SCAN": 0.67, "PBEsol": 0.75, "LDA": 0.91}, "d33f_pm_per_V": {"r²SCAN+rVV10": 0.38, "r²SCAN": -0.23, "PBEsol": 0.38, "LDA": 2.68}, "C11_C22_C33_GPa": {"r²SCAN+rVV10": [300, 373, 376], "r²SCAN": [266, 368, 372], "PBEsol": [291, 358, 360], "LDA": [325, 382, 381]}, "C23_C13_C12_GPa": {"r²SCAN+rVV10": [117, 87, 115], "r²SCAN": [114, 73, 99], "PBEsol": [115, 88, 112], "LDA": [127, 108, 138]}, "C44_C55_C66_GPa": {"r²SCAN+rVV10": [78, 66, 101], "r²SCAN": [77, 57, 95], "PBEsol": [73, 62, 96], "LDA": [75, 70, 103]}, "gap_eV": {"r²SCAN+rVV10": 3.97, "r²SCAN": 4.03, "PBEsol": 3.55, "LDA": 3.53, "HSE06": 5.1}, "lattice_constants_A": {"r²SCAN+rVV10": [5.296, 5.089, 5.114], "r²SCAN": [5.314, 5.1, 5.128], "PBEsol": [5.287, 5.083, 5.106], "LDA": [5.238, 5.046, 5.063]}, "what_explains_them_in_r²SCAN+rVV10": {"angles_deg": [91.5, 91.5, 91.3], "volume_per_cation_site_A3": 34.43, "density_g_per_cm3": 7.816, "by_element": {"Ca": {"coordination": 6.0, "bond_A": 2.317, "bader_charge_e": 1.58, "mean_born_charge_e": 2.52, "shift_against_O_pm_per_MV_per_cm": 1.11, "shift_against_O_pm_per_percent_of_strain": -1.8}, "Hf": {"coordination": 6.6, "bond_A": 2.138, "bader_charge_e": 2.73, "mean_born_charge_e": 5.22, "shift_against_O_pm_per_MV_per_cm": 0.95, "shift_against_O_pm_per_percent_of_strain": -0.93}, "Zr": {"coordination": 6.5, "bond_A": 2.151, "bader_charge_e": 2.69, "mean_born_charge_e": 5.3, "shift_against_O_pm_per_MV_per_cm": 1.09, "shift_against_O_pm_per_percent_of_strain": -0.93}, "O": {"coordination": 3.3, "bond_A": 2.147, "bader_charge_e": -1.36, "mean_born_charge_e": -2.63}}, "mean_stress_in_the_plane_GPa": 6.4, "anions'_mean_polar_shift_A": 0.254, "vacancies'_and_guest_anions'_sites": [{"what": "anion vacancy", "bonded_sites": ["Ca", "Hf", "Zr"], "nearest_dopant_A": 2.0}], "effective_polar_frequency_per_cm": 280, "ions'_part_of_the_permittivity_33": {"linear": 23.8, "between fields of ±1 MV/cm": 23.9}, "with_the_ions_clamped": {"e33_C_per_m2": 0.58, "C33_GPa": 414}, "ions'_part_of_e33_C_per_m2": {"linear": -1.78, "between strains of ±0.5%": -1.79}}}, "tetragonal (P4₂/nmc)": {"orientation": "It has its fourfold axis at about 55° to the film's normal.", "mean_static_permittivity": {"r²SCAN+rVV10": 39.1, "r²SCAN": 58.3, "PBEsol": 39.8, "LDA": 36.8}, "static_permittivity_normal_to_the_film": {"r²SCAN+rVV10": 30.6, "r²SCAN": 40.6, "PBEsol": 31.4, "LDA": 28.2}, "static_permittivity's_principal_values": {"r²SCAN+rVV10": [19.6, 38.8, 59.0], "r²SCAN": [19.8, 41.9, 113.2], "PBEsol": [20.9, 39.6, 58.8], "LDA": [20.7, 37.2, 52.4]}, "mean_optical_permittivity": {"r²SCAN+rVV10": 4.83, "r²SCAN": 4.79, "PBEsol": 5.25, "LDA": 5.27}, "gap_eV": {"r²SCAN+rVV10": 4.44, "r²SCAN": 4.45, "PBEsol": 3.99, "LDA": 4.02, "HSE06": 5.59}, "lattice_constants_A": {"r²SCAN+rVV10": [5.227, 5.098, 5.098], "r²SCAN": [5.246, 5.11, 5.111], "PBEsol": [5.214, 5.092, 5.091], "LDA": [5.161, 5.052, 5.053]}, "share_of_Hf_and_Zr_with_eight_bonds_of_those_that_vacancies_allow": {"r²SCAN+rVV10": 0.52, "r²SCAN": 0.48, "PBEsol": 0.44, "LDA": 0.59}, "what_explains_them_in_r²SCAN+rVV10": {"angles_deg": [91.5, 92.4, 92.0], "volume_per_cation_site_A3": 33.9, "density_g_per_cm3": 7.936, "by_element": {"Ca": {"coordination": 6.6, "bond_A": 2.329, "bader_charge_e": 1.59, "mean_born_charge_e": 2.53, "shift_against_O_pm_per_MV_per_cm": 7.16}, "Hf": {"coordination": 6.4, "bond_A": 2.125, "bader_charge_e": 2.73, "mean_born_charge_e": 5.21, "shift_against_O_pm_per_MV_per_cm": 6.35}, "Zr": {"coordination": 6.4, "bond_A": 2.147, "bader_charge_e": 2.69, "mean_born_charge_e": 5.33, "shift_against_O_pm_per_MV_per_cm": 6.19}, "O": {"coordination": 3.3, "bond_A": 2.14, "bader_charge_e": -1.36, "mean_born_charge_e": -2.64}}, "mean_stress_in_the_plane_GPa": 2.1, "anions'_mean_tetragonal_shift_along_a_b_c_A": [0.29, 0.0, 0.02], "vacancies'_and_guest_anions'_sites": [{"what": "anion vacancy", "bonded_sites": ["Ca", "Hf", "Hf", "Zr"], "nearest_dopant_A": 2.0}], "effective_polar_frequency_per_cm": 220, "ions'_part_of_the_permittivity_33": {"linear": 49.4, "between fields of ±1 MV/cm": 137.2}}}, "monoclinic (P2₁/c)": {"orientation": "It has its long axis (when stress-free) at about 55° to the film's normal, its twofold axis at about 55° to the film's normal and the normal within its obtuse angle.", "mean_static_permittivity": {"r²SCAN+rVV10": 19.5, "r²SCAN": 19.9, "PBEsol": 20.4, "LDA": 19.3}, "static_permittivity_normal_to_the_film": {"r²SCAN+rVV10": 20.5, "r²SCAN": 20.9, "PBEsol": 21.3, "LDA": 20.1}, "static_permittivity's_principal_values": {"r²SCAN+rVV10": [16.6, 20.6, 21.3], "r²SCAN": [16.6, 21.3, 21.8], "PBEsol": [17.1, 21.8, 22.4], "LDA": [16.4, 20.4, 21.1]}, "mean_optical_permittivity": {"r²SCAN+rVV10": 4.81, "r²SCAN": 4.78, "PBEsol": 5.23, "LDA": 5.24}, "gap_eV": {"r²SCAN+rVV10": 3.99, "r²SCAN": 4.12, "PBEsol": 3.61, "LDA": 3.52, "HSE06": 5.14}, "lattice_constants_A": {"r²SCAN+rVV10": [5.125, 5.327, 4.964], "r²SCAN": [5.145, 5.337, 4.977], "PBEsol": [5.118, 5.324, 4.954], "LDA": [5.067, 5.286, 4.914]}, "what_explains_them_in_r²SCAN+rVV10": {"angles_deg": [90.4, 95.3, 90.6], "volume_per_cation_site_A3": 33.73, "density_g_per_cm3": 7.977, "by_element": {"Ca": {"coordination": 5.9, "bond_A": 2.28, "bader_charge_e": 1.57, "mean_born_charge_e": 2.58, "shift_against_O_pm_per_MV_per_cm": 0.63}, "Hf": {"coordination": 6.6, "bond_A": 2.123, "bader_charge_e": 2.72, "mean_born_charge_e": 5.17, "shift_against_O_pm_per_MV_per_cm": 0.55}, "Zr": {"coordination": 6.6, "bond_A": 2.136, "bader_charge_e": 2.68, "mean_born_charge_e": 5.24, "shift_against_O_pm_per_MV_per_cm": 0.58}, "O": {"coordination": 3.4, "bond_A": 2.13, "bader_charge_e": -1.35, "mean_born_charge_e": -2.6}}, "mean_stress_in_the_plane_GPa": -2.0, "vacancies'_and_guest_anions'_sites": [{"what": "anion vacancy", "bonded_sites": ["Ca", "Hf", "Zr"], "nearest_dopant_A": 2.1}], "effective_polar_frequency_per_cm": 338, "ions'_part_of_the_permittivity_33": {"linear": 15.7, "between fields of ±1 MV/cm": 15.7}}}}, "changes": {"from": "Hf0.5Zr0.5O2 with Ca on 3.12% of the cation sites and compensating vacancies on 1.56% of the O sites, as a (111) film at 0% biaxial strain", "the polar phase's static permittivity normal to the film": {"r²SCAN+rVV10": 1.6, "r²SCAN": 1.4, "PBEsol": 1.4, "LDA": 3.0, "methods_agree_on_the_sign": "yes"}, "the polar phase's e33, in C/m²": {"r²SCAN+rVV10": 0.17, "r²SCAN": 0.02, "PBEsol": 0.14, "LDA": 0.34, "methods_agree_on_the_sign": "yes"}, "the polar phase's d33 with its plane clamped, in pm/V": {"r²SCAN+rVV10": 2.51, "r²SCAN": 2.12, "PBEsol": 2.4, "LDA": 4.31, "methods_agree_on_the_sign": "yes"}, "the tetragonal phase's static permittivity normal to the film, with its fourfold axis at about 55° to the film's normal": {"r²SCAN+rVV10": -38.7, "r²SCAN": -54.5, "PBEsol": -46.2, "LDA": -18.3, "methods_agree_on_the_sign": "yes"}}, "r²SCAN+rVV10_structure_of_the_polar_phase": {"cell_A": [[10.591, -0.116, -0.144], [-0.125, 10.176, -0.144], [-0.125, -0.116, 10.226]], "fractional_positions": {"Ca": "0.9903 0.9922 0.9970", "Hf": "0.9825 0.9882 0.5036; 0.0144 0.7585 0.2479; 0.9812 0.4941 0.5029; 0.0146 0.2590 0.7452; 0.7335 0.7586 0.5015; 0.7316 0.2551 0.5013; 0.5168 0.7565 0.7480; 0.5146 0.7577 0.2492; 0.4885 0.4938 0.9983; 0.4819 0.4900 0.4976; 0.5159 0.2578 0.7478; 0.2637 0.9908 0.2536; 0.2354 0.7571 0.0009; 0.2327 0.7575 0.5003; 0.2523 0.2617 0.9887", "Zr": "0.0138 0.7589 0.7511; 0.9847 0.4881 0.9965; 0.0029 0.2644 0.2637; 0.7678 0.9938 0.7515; 0.7687 0.9925 0.2525; 0.7387 0.7611 0.0019; 0.7638 0.4934 0.7512; 0.7651 0.4981 0.2490; 0.7355 0.2568 0.0023; 0.4853 0.9874 0.0007; 0.4828 0.9878 0.5022; 0.5139 0.2566 0.2494; 0.2635 0.9882 0.7553; 0.2661 0.4969 0.7461; 0.2636 0.4932 0.2453; 0.2347 0.2539 0.4983", "O": "0.8609 0.8541 0.8705; 0.8845 0.8573 0.6247; 0.8620 0.8581 0.3789; 0.8794 0.8497 0.1326; 0.9337 0.5907 0.8245; 0.8184 0.5936 0.5727; 0.9324 0.5946 0.3275; 0.8173 0.5907 0.0696; 0.8621 0.3562 0.8744; 0.8849 0.3582 0.6242; 0.8595 0.3580 0.3763; 0.8901 0.3645 0.1279; 0.9260 0.1009 0.8106; 0.8150 0.0901 0.5670; 0.9340 0.0926 0.3310; 0.8287 0.1107 0.0913; 0.6123 0.8927 0.8762; 0.6338 0.8904 0.6253; 0.6114 0.8909 0.3768; 0.6346 0.8961 0.1253; 0.6808 0.6577 0.8207; 0.5688 0.6560 0.5719; 0.6805 0.6598 0.3225; 0.5691 0.6591 0.0758; 0.6128 0.3942 0.8743; 0.6344 0.3909 0.6243; 0.6109 0.3929 0.3763; 0.6372 0.3927 0.1240; 0.6762 0.1564 0.8259; 0.5682 0.1562 0.5758; 0.6791 0.1576 0.3250; 0.5662 0.1569 0.0743; 0.3659 0.8544 0.8759; 0.3836 0.8562 0.6271; 0.3610 0.8555 0.3754; 0.3867 0.8586 0.1263; 0.4347 0.5943 0.8246; 0.3194 0.5933 0.5712; 0.4311 0.5918 0.3213; 0.3174 0.5874 0.0696; 0.3675 0.3598 0.8676; 0.3874 0.3566 0.6203; 0.3579 0.3588 0.3693; 0.3917 0.3599 0.1190; 0.4255 0.0989 0.8306; 0.3162 0.0917 0.5753; 0.4290 0.0936 0.3267; 0.3020 0.0930 0.0765; 0.1243 0.8822 0.8723; 0.1329 0.8936 0.6237; 0.1118 0.8912 0.3779; 0.1412 0.8811 0.1319; 0.1811 0.6517 0.8262; 0.0714 0.6568 0.5755; 0.1825 0.6550 0.3250; 0.0744 0.6460 0.0814; 0.1178 0.3901 0.8755; 0.1355 0.3922 0.6224; 0.1085 0.3964 0.3755; 0.1347 0.3499 0.1220; 0.1720 0.1504 0.8350; 0.0688 0.1583 0.5734; 0.1738 0.1547 0.3183"}}, "notes_on_the_results": {"doubts": ["In every method the tetragonal cell has distorted with the cell's own period, and only 44 to 59% of the Hf and Zr that could have eight bonds keep them. That can halve its permittivity.", "The tetragonal phase's ions don't respond linearly to fields of ±1 MV/cm in r²SCAN+rVV10, so its linear values may hold only for much smaller ones."]}, "run_times": ["one phase's search with PET-MAD, and its r²SCAN+rVV10 relaxations in our DFT code, 3 runs (95 atoms): 472 to 673 s each on 4 vCPUs (AMD EPYC).", "one phase's search with PET-MAD, and its r²SCAN+rVV10 relaxations in our DFT code, 3 runs (95 atoms): 590 to 1,316 s each on 8 vCPUs (AMD EPYC).", "one phase's r²SCAN+rVV10 relaxations in our DFT code as a clamped film, with starts and steps from PET-MAD, 3 runs (95 atoms): 159 to 533 s each on 8 vCPUs (AMD EPYC).", "r²SCAN+rVV10 relaxations and responses to fields and strains, for 3 phases, in our DFT code (95 atoms): 3,512 s on 16 vCPUs (AMD EPYC).", "the phases relaxed again in r²SCAN, in our DFT code, with steps from PET-MAD (95 atoms): 248 s on 8 vCPUs (AMD EPYC).", "r²SCAN relaxations and responses to fields and strains, for 3 phases, in our DFT code (95 atoms): 2,071 s on 16 vCPUs (AMD EPYC).", "the phases relaxed again in PBEsol, in our DFT code, with steps from PET-MAD (95 atoms): 189 s on 8 vCPUs (AMD EPYC).", "PBEsol relaxations and responses to fields and strains, for 3 phases, in our DFT code (95 atoms): 1,648 s on 16 vCPUs (AMD EPYC).", "the phases relaxed again in LDA, in our DFT code, with steps from PET-MAD (95 atoms): 213 s on 8 vCPUs (AMD EPYC).", "LDA relaxations and responses to fields and strains, for 3 phases, in our DFT code (95 atoms): 1,356 s on 16 vCPUs (AMD EPYC).", "HSE06 single points in our DFT code, with a search for lower electronic states (95 atoms): 33 s on one H200."]}